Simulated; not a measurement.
{"formula": "KSb", "space_group": "P2_1/c", "property": "an insulator's gap by GW with its levels iterated, and r²SCAN's screening held", "method": {"name": "evGW₀, starting from the crystal as relaxed in r²SCAN+rVV10", "program": "VASP 6.6.1; our DFT code", "as_run": ["evGW₀, by VASP on top of our DFT code's G₀W₀, on the structure that r²SCAN+rVV10 relaxed in our DFT code, without spin–orbit coupling or phonons. The levels in G are iterated, while the orbitals and the screening stay r²SCAN's."], "by_quantity": ["band gap, least direct gap: evGW₀"], "in_general": "The quasiparticle levels are put back into the Green's function until they reproduce themselves, while the orbitals and the screening stay r²SCAN's. That suits s and p semiconductors, and fails where r²SCAN's bands are poor. Spin–orbit coupling and phonons are left out. On nine simple solids it missed measured gaps, with phonons' effect removed, by 0.1 eV on average and 0.4 at worst. Our DFT code calculates the first step and VASP the further cycles. Our own scripts extrapolate the first step in plane waves and k-points, add the cycles' change, and interpolate onto denser bands."}, "notes": ["evGW₀, by VASP on top of our DFT code's G₀W₀, on the structure that r²SCAN+rVV10 relaxed in our DFT code, without spin–orbit coupling or phonons. The levels in G are iterated, while the orbitals and the screening stay r²SCAN's.", "Convergence: the first step is our DFT code's, extrapolated in its k-mesh and basis, with a remainder that is fitted to higher cutoffs in small cells. What the cycles add to it is VASP's, on 2 k-points with the screening cut off at 100 eV. The numerical error is about ±0.12 eV, its largest part from the cycles' k-mesh."], "structure": {"cell": {"a": 7.149, "b": 6.932, "c": 13.352, "beta": 115.02}, "sites": [["K", "4e", 0.2205, 0.0992, 0.3313], ["K", "4e", 0.2403, 0.6675, 0.5325], ["Sb", "4e", 0.3175, 0.1677, 0.6217], ["Sb", "4e", 0.3207, 0.5995, 0.2869]], "relaxed_in": "r²SCAN+rVV10", "starting_structure": "a measured one from the Crystallography Open Database"}, "values": {"band_gap_by_evGW₀_in_eV": 1.69, "least_direct_gap_by_evGW₀_in_eV": 1.72}, "notes_on_the_results": {"notes": ["Band gap by evGW₀: 1.69 eV, indirect, from a point near k = (0.12, 0, 0.25) to a point near k = (0.25, 0, −0.06). At their nearest, the two edges' k-points lie 0.15 Å⁻¹ apart. The least direct gap is 1.72 eV, at a point near k = (0.21, 0, 0.03). Here k is in the reciprocal axes of the conventional cell.", "Between the two edge states r²SCAN gives a gap of 0.96 eV, one step of GW from it gives 1.56 and evGW₀ gives 1.69.", "One step keeps only the share Z of the correction, 0.73 at the top and 0.75 at the bottom, and iterating the levels restores part of the rest.", "Spin–orbit coupling narrows r²SCAN's gap by 0.03 eV, which isn't included."], "on_the_method": {"caveats": ["The numerical error is about ±0.12 eV, its largest part from the cycles' k-mesh."], "uncertainty_of_the_calculation": {"band gap": "0.12 eV"}}}, "run_times": {"this_calculation": ["Our DFT code, G₀W₀@r²SCAN quasiparticle energies with their ground state, 3 runs (16 atoms): from 16 s (4 k-points, 1,457 bands, 100 eV screening cutoff) to 42 s (2 k-points, 3,005 bands, 165 eV screening cutoff) on 16 vCPUs (AMD EPYC), summing to 83 s.", "Our DFT code, G₀W₀@r²SCAN quasiparticle energies with their ground state, 2 runs (16 atoms, 2 k-points): 70 s (1,457 bands, 100 eV screening cutoff) and 2.1 min (1,585 bands, 105 eV screening cutoff) on 4 vCPUs (Intel Xeon).", "Our DFT code, G₀W₀@r²SCAN quasiparticle energies with their ground state (16 atoms, 2 k-points, 5,828 bands, 260 eV screening cutoff): 2.9 min on 60 vCPUs (AMD EPYC).", "Our DFT code, r²SCAN+rVV10 single point with band energies (16 atoms, 48 k-points, bands at 1 k-point): 7 s on 16 vCPUs (AMD EPYC).", "Our DFT code, r²SCAN single point (16 atoms, 18 k-points): 23 s on 4 vCPUs (Intel Xeon).", "Our DFT code, r²SCAN single point (16 atoms, 72 k-points): 11 s on 16 vCPUs (AMD EPYC).", "Our DFT code, r²SCAN single point with band energies, 4 runs (16 atoms, 48 k-points): from 7 s (bands at 33 k-points) to 18 s (bands at 91 k-points) on 16 vCPUs (AMD EPYC), summing to 42 s.", "Our DFT code, r²SCAN+SOC single point with band energies (16 atoms, 36 k-points, with a search for the band edges over many further k-points): 25 s on 16 vCPUs (AMD EPYC)."]}}